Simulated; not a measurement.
{"formula": "Rb3WI2F6", "space_group": "C2/m", "property": "relaxed structure and formation energy", "method": {"name": "r²SCAN+U (U = 3 eV on W)", "program": "dft", "known_error": "On oxides and halides with a U in our tests, it missed measured formation enthalpies by 0.03 eV per atom and volumes by 1% on average. Its competing phases and elements may have used any of our builds. Put on one zero, their energies agreed within 0.13 meV per atom in nine of ten, but about one magnetic run in fifty ended in another state."}, "notes": ["The values with spin–orbit coupling rest on a further run, with no atom moved and the spins started along c. All the others leave it out.", "The hull is built from a list of measured and predicted phases of these elements, in the same method. Most of those were relaxed by a learned potential and then loosely by DFT, which in a few left the potential's cell as it was.", "The energies of the metals with a U, and of O₂, F₂ and Cl₂, each have a shift that is fitted to measured formation enthalpies.", "In our tests on fluorides of Cr and Co, the method favoured the metal's higher valence by about 0.2 eV per metal atom, which bears on the energy above the hull.", "A label such as Rb1 counts that element's sites, in the structure's order.", "The formation energy is relative to bcc Rb, W's fitted energy, solid I₂ and F₂'s fitted energy.", "Our list of phases has no other structure of this formula, so none was compared.", "The formation energy isn't corrected for spin–orbit coupling.", "The gap in r²SCAN+U may be too narrow, but a U on Mo or W can also open a gap in a crystal that is really a metal.", "The magnetic orders were compared without spin–orbit coupling, which is strong on W, and can change which is lowest.", "r²SCAN+U can choose the wrong magnetic order, or give one to a crystal that really has none.", "A U can give moments to a compound with one d electron that really has none, as it does the metal SrVO₃, and VO₂, whose ions really pair."], "caution": "Some of these results are doubtful; see the notes after them.", "structure": {"cell": {"a": 17.261, "b": 8.078, "c": 5.634, "beta": 90.81}, "sites": [["Rb", "2a", 0, 0, 0], ["Rb", "4f", 0.25, 0.25, 0.5], ["W", "2d", 0, 0.5, 0.5], ["I", "4i", 0.1991, 0, 0.9971], ["F", "4i", 0.3878, 0, 0.4983], ["F", "8j", -0.0017, 0.3273, 0.7268]], "relaxed_in": "r²SCAN+U (U = 3 eV on W)", "before_relaxation": {"source": "a calculated one from the Alexandria database", "space_group": "C2/m", "cell": {"a": 17.401, "b": 8.236, "c": 5.632, "beta": 94.39}, "sites": [["Rb", "2a", 0, 0, 0], ["Rb", "4f", 0.25, 0.25, 0.5], ["W", "2d", 0, 0.5, 0.5], ["I", "4i", 0.1985, 0, 0.9864], ["F", "4i", 0.3867, 0, 0.5069], ["F", "8j", 0.0063, 0.327, 0.7327]]}}, "values": {"formation_energy_eV_per_atom": -2.472, "energy_above_hull_meV_per_atom": 76, "band_gap_eV": 1.91, "gap_is_direct": true, "least_direct_gap_eV": 1.91, "density_g_per_cm3": 3.42, "volume_Å3_per_atom": 32.73, "magnetic_order": "ferromagnetic", "kind_of_order_is_decided_in_this_method": false, "net_moment_μB_per_formula_unit": 1.0, "band_gap_with_spin_orbit_eV": 1.61, "dimensions_of_bonding": 3, "is_polar": false, "nearest_neighbours_Å": {"W–F": 1.89, "Rb–F": 3.06, "Rb–I": 3.44}, "neighbours": {"Rb1": "4 F at 3.06 Å and 2 I at 3.44 Å", "Rb2": "2 F at 3.12 Å (180° apart) and 4 I (2 at 3.57 and 2 at 3.58 Å) [RbF₂I₄ octahedron, angles 76 to 104°]", "W": "6 F (4 at 1.89 and 2 at 1.94 Å) [WF₆ octahedron, angles 85 to 95°]", "I": "5 Rb (1 at 3.44, 2 at 3.57 and 2 at 3.58 Å)", "F1": "1 W at 1.94 Å and 2 Rb at 3.12 Å", "F2": "1 W at 1.89 Å and 1 Rb at 3.06 Å"}, "lowest_mixture_of_other_formulas": [{"formula": "RbWF6", "space_group": "P-1", "share_of_atoms": 0.667, "formation_energy_eV_per_atom": -2.958, "structure_is_by_analogy": true}, {"formula": "RbI", "space_group": "Fm-3m", "share_of_atoms": 0.333, "formation_energy_eV_per_atom": -1.728, "structure_is_from": "the Materials Project"}], "energy_above_that_mixture_meV_per_atom": 76}, "notes_on_the_results": {"notes": ["DFT reaches this structure both by itself and after a learned potential has taken the relaxation's first steps. No distortion of lower symmetry was looked for, except any that an order of spins or orbitals brings, so the crystal may be unstable against one.", "The lowest orders that were compared lie within 1 meV per magnetic atom of each other, so in this method the crystal would order only below about 10 K, if at all, unless other pairs of spins couple more strongly.", "The magnetic order is undecided, since the lowest states are too close to rank with confidence.", "Occupations of the d shells' natural orbitals, out of 1 for each spin, with U = 3 eV on W: W, majority 0.97, 0.32, 0.31, 0.25, 0.24 and minority 0.31, 0.30, 0.23 × 2, 0.19.", "The electrons with a U may settle in several states, and this is the lowest that a search found in this cell.", "The band gap is direct, at Γ. Both edges of the gap belong to the majority spin."]}, "run_times": {"relaxation_and_ground_state": ["The learned potential PET-MAD, first guess at the structure, which DFT may not use (12 atoms): 10 s on 4 vCPUs (Intel Xeon).", "r²SCAN+U single point, 14 runs: from 13 s (12 atoms, 15 k-points, spin-polarised, light settings) to 2.3 min (24 atoms, 12 k-points, spin-polarised, light settings) on 4 vCPUs (Intel Xeon), summing to 7.9 min.", "r²SCAN+U single point, 2 runs (24 atoms, spin-polarised, light settings): 14 s (18 k-points) and 20 s (16 k-points) on 16 vCPUs (Intel Xeon).", "r²SCAN+U search for the lowest filling of the orbitals, 3 runs (12 atoms, 9 k-points, spin-polarised, light settings): 26 s to 3.3 min each on 4 vCPUs (Intel Xeon), summing to 5.6 min.", "r²SCAN+U relaxation, 7 runs (spin-polarised): from 10 s (12 atoms, 18 k-points, 4 steps) to 42 s (12 atoms, 24 k-points, 13 steps) on 16 vCPUs (Intel Xeon), summing to 3.2 min.", "r²SCAN+U single point with band energies, 2 runs (12 atoms, 120 k-points, spin-polarised): 21 s (bands at 13 k-points) and 29 s (bands at 62 k-points) on 16 vCPUs (Intel Xeon).", "r²SCAN+U single point with band energies (12 atoms, 16 k-points, bands at 12 k-points, spin-polarised): 34 s on 4 vCPUs (Intel Xeon).", "r²SCAN+U+SOC single point with band energies, 2 runs (12 atoms, 16 k-points): 29 s (with a search for the band edges over many further k-points) and 31 s (bands at 12 k-points) on 16 vCPUs (Intel Xeon).", "Together these used 2.4 vCPU-hours."]}}